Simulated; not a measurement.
{"formula": "C10H12Cl2CuN4O2", "space_group": "P-1", "property": "orbital make-up of the electronic states", "method": {"name": "r²SCAN+rVV10, with Löwdin's projections of the states", "program": "our DFT code", "known_error": "In our tests on 61 crystals, our DFT code and VASP agreed within 0.05 eV on a centre and 1 point on a share nine times in ten, but another choice of orbitals often changes a share by 10 to 60% of itself, and typically moves a centre by 0.1 eV, or by 0.3 for an early metal's d and 0.7 for a metal's p."}, "notes": ["Our DFT code projects the states on free atoms' orbitals, made orthogonal by Löwdin's method, and our own script averages over energy, so counts and shares are approximate.", "A shell's centre is the mean energy of the middle 80% of its filled states, over all its element's atoms, and its marks are the means around their 10% and 90% points. Its count includes its share of the bonds, so a formally empty shell has one too.", "What a shell has below the lowest energy that is counted, as in the 2s bands of N, O and F, is left out, so its count can be short.", "Energies are from the valence-band top, and states are counted down to −12 eV. A shell may have gaps between its marks, so its centre is a mean and needn't be a level. Weight in a distant band can pull a mark far out, and the centre too.", "The shares of the highest filled and the lowest empty state are means over any states that are degenerate with them. Those within 0.3 eV can differ, since a flatter band nearby can outweigh that state.", "The rest of the states lies in shells that aren't named, such as most elements' outer s, or in no orbital, as between the atoms. Most metals' empty p shells aren't projected on, so their neighbours' counts and shares take in part of that weight.", "The remaining notes are on the crystal's structure and ground state.", "r²SCAN binds monovalent Cu in halides too weakly against divalent Cu and the metal, by 0.3 to 0.5 eV for each Cu atom in our tests against measurement. So it makes the real CuCl, CuBr and CuI unstable, and halides with less Cu too stable.", "Without a U, the gap in r²SCAN+rVV10 of a compound with moments on an open d shell can be several times too narrow.", "r²SCAN+rVV10 can choose the wrong magnetic order, or give one to a crystal that really has none."], "values": {"filled_shells": {"Cu 3d": {"electrons_per_atom": 9.3, "centre_eV": -2.2, "lower_mark_eV": -4.1, "upper_mark_eV": -0.7}, "C 2p": {"electrons_per_atom": 2.5, "centre_eV": -5.77, "lower_mark_eV": -9.3, "upper_mark_eV": -1.6}, "O 2p": {"electrons_per_atom": 4.1, "centre_eV": -4.97, "lower_mark_eV": -8.5, "upper_mark_eV": -1.5}, "N 2p": {"electrons_per_atom": 3.3, "centre_eV": -4.66, "lower_mark_eV": -9.1, "upper_mark_eV": -1.5}, "H 1s": {"electrons_per_atom": 0.7, "centre_eV": -5.95, "lower_mark_eV": -9.4, "upper_mark_eV": -3.0}, "Cl 3p": {"electrons_per_atom": 5.6, "centre_eV": -1.82, "lower_mark_eV": -3.6, "upper_mark_eV": -0.6}}, "shares_within_0.3_eV_of_the_valence_band_top_percent": {"Cl 3p": 40, "Cu 3d": 27, "N 2p": 17, "C 2p": 6, "H 1s": 2, "O 2p": 1, "the rest": 7}, "shares_within_0.3_eV_of_the_conduction_band_bottom_percent": {"Cu 3d": 52, "Cl 3p": 24, "N 2p": 12, "C 2p": 3, "H 1s": 1, "the rest": 7}, "shares_of_the_highest_filled_state_percent": {"Cl 3p": 43, "Cu 3d": 26, "N 2p": 16, "C 2p": 7, "H 1s": 2, "O 2p": 1, "the rest": 7}, "shares_of_the_lowest_empty_state_percent": {"Cu 3d": 53, "Cl 3p": 22, "N 2p": 13, "C 2p": 3, "H 1s": 1, "the rest": 8}}, "structure": {"cell": {"a": 3.72, "b": 7.256, "c": 11.428, "alpha": 89.6, "beta": 88.26, "gamma": 82.18}, "sites": [["Cu", "1a", 0, 0, 0], ["C", "2i", 0.0173, 0.4428, 0.7569], ["C", "2i", 0.0454, 0.3368, 0.858], ["C", "2i", 0.1332, 0.9065, 0.2427], ["C", "2i", 0.1689, 0.7931, 0.3428], ["C", "2i", 0.3068, 0.7582, 0.5427], ["O", "2i", 0.2868, 0.869, 0.4378], ["N", "2i", 0.0296, 0.8392, 0.1436], ["N", "2i", 0.0907, 0.6205, 0.3441], ["H", "2i", 0.0849, 0.5835, 0.7587], ["H", "2i", 0.0462, 0.7114, 0.5631], ["H", "2i", 0.1339, 0.3881, 0.9393], ["H", "2i", 0.1934, 0.0482, 0.2427], ["H", "2i", 0.3796, 0.8496, 0.6104], ["H", "2i", 0.4864, 0.3627, 0.4677], ["Cl", "2i", 0.4278, 0.7899, 0.9083]], "relaxed_in": "r²SCAN+rVV10", "starting_structure": "a measured one from the Crystallography Open Database"}, "ground_state": {"method": "r²SCAN+rVV10", "program": "our DFT code", "energy_above_hull_meV_per_atom": 283, "magnetic_order": "antiferromagnetic"}, "notes_on_the_results": {"notes": ["The remaining notes are on the crystal's structure and ground state.", "Its volume ends 5% smaller than in the measured structure from which it began. The calculation leaves out thermal and zero-point expansion."]}, "run_times": {"this_property": ["Our DFT code, r²SCAN+rVV10 single point with density of states (62 atoms, 48 k-points, 320-point k-mesh for the density of states, spin-polarised): 9.0 min on 16 vCPUs (AMD EPYC)."]}}